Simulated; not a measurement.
{"formula": "La2Pd4PtSn3", "space_group": "P-4m2", "property": "electric field gradients and quadrupole couplings", "method": {"name": "r²SCAN", "program": "our DFT code", "known_error": "These runs use's own PAW data, which differ from the ground state's."}, "notes": ["The gradients are for atoms at rest. Vzz is the tensor's principal value of largest size. A coupling is the size of eQVzz/h, for the isotope's tabulated quadrupole moment Q (Stone, IAEA, INDC(NDS)-0833, 2021). A site's number counts its element's sites in the structure's order.", "Spin–orbit coupling is left out, which can move the gradients at and beside Pt and Sn. In our tests it moved some heavy elements' by next to nothing, and Bi's in Bi₂Se₃ by over half.", "We haven't compared a gradient at Pt with measurement, so the known error doesn't cover it."], "caution": "Some of these results are doubtful; see the notes after them.", "structure": {"cell": {"a": 4.38, "c": 11.431}, "sites": [["La", "2g", 0, 0.5, 0.2704], ["Pd", "1a", 0, 0, 0], ["Pd", "1b", 0.5, 0.5, 0], ["Pd", "2g", 0, 0.5, 0.6442], ["Pt", "1c", 0.5, 0.5, 0.5], ["Sn", "1d", 0, 0, 0.5], ["Sn", "2g", 0, 0.5, 0.8718]], "relaxed_in": "r²SCAN", "starting_structure": "a calculated one from the Alexandria database"}, "values": {"sites": {"La": {"Vzz_1e21_V_per_m2": 3.42, "asymmetry": 0.67, "isotope": "139La", "quadrupole_coupling_size_MHz": 17.0, "highest_NQR_line_MHz": 3.48}, "Pd1": {"Vzz_1e21_V_per_m2": 0.72, "asymmetry": 0.0, "isotope": "105Pd", "quadrupole_coupling_size_MHz": 11.5, "highest_NQR_line_MHz": 3.46}, "Pd2": {"Vzz_1e21_V_per_m2": 0.98, "asymmetry": 0.0, "isotope": "105Pd", "quadrupole_coupling_size_MHz": 15.7, "highest_NQR_line_MHz": 4.71}, "Pd3": {"Vzz_1e21_V_per_m2": -3.71, "asymmetry": 0.21, "isotope": "105Pd", "quadrupole_coupling_size_MHz": 59.3, "highest_NQR_line_MHz": 17.6}, "Pt": {"Vzz_1e21_V_per_m2": 5.06, "asymmetry": 0.0, "Vzz_axis": "along c"}, "Sn1": {"Vzz_1e21_V_per_m2": -13.7, "asymmetry": 0.0}, "Sn2": {"Vzz_1e21_V_per_m2": -3.65, "asymmetry": 0.3}}}, "ground_state": {"method": "r²SCAN", "program": "our DFT code", "energy_above_hull_meV_per_atom": 80, "magnetic_order": "none"}, "notes_on_the_results": {"notes": ["At Pt, a coarser mesh of k-points changes the gradient by 5%.", "By Löwdin's projections in our DFT code, Pt's d orbitals hold 9.12 electrons, and dxy + dx²−y² − (dxz + dyz)/2 − dz² is −0.03, with z along the axis of Vzz. These counts move charge from anions to cations, so they compare only between sites with like neighbours, and to about 0.03 electron. A positive imbalance makes Vzz more positive, but uneven p orbitals, which aren't counted, often outweigh it.", "The gradient at Pd1, Pd2, Pd3 and Pt is what is left of large parts that cancel. In our repeats of gradients over 0.3 × 10²¹ V/m² that passed our other checks, our DFT code's and VASP's sizes differed by over a quarter at 3 of 36 sites of Pd.", "At La, Pd1, Pd2, Pd3, Sn1 and Sn2, a coarser mesh of k-points may change the gradient by up to a quarter, or by 0.04 × 10²¹ V/m² where it is small."]}, "run_times": {"this_property": ["Our DFT code, r²SCAN single point with electric field gradients (10 atoms, 1,690 k-points): 1.8 min on 4 vCPUs (Intel Xeon).", "Our DFT code, r²SCAN single point with electric field gradients on a coarser k-mesh as a check (10 atoms, 864 k-points): 2.4 min on 4 vCPUs (Intel Xeon).", "Our DFT code, r²SCAN single point (10 atoms, 384 k-points): 82 s on 4 vCPUs (Intel Xeon).", "Together these used 22 vCPU-minutes."]}}